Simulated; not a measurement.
{"formula": "Y2Zn5Si", "space_group": "Cmcm", "property": "electric field gradients and quadrupole couplings", "method": {"name": "r²SCAN", "program": "dft", "known_error": "In our tests on 74 crystals, 83 quadrupole couplings of various elements lay typically 10% from the measured ones, and within 25% four times in five, though small ones can be far off."}, "notes": ["The gradients are for atoms at rest. Vzz is the tensor's principal value of largest size. A coupling is the size of eQVzz/h, for the isotope's tabulated quadrupole moment Q (Stone, IAEA, INDC(NDS)-0833, 2021). A site's number counts its element's sites in the structure's order."], "caution": "Some of these results are doubtful; see the notes after them.", "structure": {"cell": {"a": 4.242, "b": 15.665, "c": 8.693}, "sites": [["Y", "4a", 0, 0, 0], ["Y", "4c", 0, 0.1999, 0.25], ["Zn", "4c", 0, 0.4008, 0.25], ["Zn", "8f", 0, 0.1872, 0.6068], ["Zn", "8f", 0, 0.3509, 0.5244], ["Si", "4c", 0, 0.5548, 0.25]], "relaxed_in": "r²SCAN", "starting_structure": "a calculated one from the Alexandria database"}, "values": {"sites": {"Y1": {"Vzz_1e21_V_per_m2": -5.61, "asymmetry": 0.38}, "Y2": {"Vzz_1e21_V_per_m2": -2.44, "asymmetry": 0.34}, "Zn1": {"Vzz_1e21_V_per_m2": 3.96, "asymmetry": 0.14, "Vzz_axis": "along a", "isotope": "67Zn", "quadrupole_coupling_size_MHz": 11.7, "highest_NQR_line_MHz": 3.49}, "Zn2": {"Vzz_1e21_V_per_m2": -3.93, "asymmetry": 0.73, "Vzz_axis": "at 59° to its shortest bond (to Zn)", "isotope": "67Zn", "quadrupole_coupling_size_MHz": 11.6, "highest_NQR_line_MHz": 3.21}, "Zn3": {"Vzz_1e21_V_per_m2": 2.65, "asymmetry": 0.49, "Vzz_axis": "towards a neighbouring Zn", "isotope": "67Zn", "quadrupole_coupling_size_MHz": 7.81, "highest_NQR_line_MHz": 2.24}, "Si": {"Vzz_1e21_V_per_m2": -0.78, "asymmetry": 0.63}}}, "ground_state": {"method": "r²SCAN", "program": "dft", "energy_above_hull_meV_per_atom": 0, "magnetic_order": "none"}, "notes_on_the_results": {"notes": ["At Y1, Y2 and Si, a coarser mesh of k-points may change the gradient by up to a quarter, or by 0.04 × 10²¹ V/m² where it is small."]}, "run_times": {"this_property": ["r²SCAN single point with electric field gradients, 2 runs (16 atoms): 14 s (288 k-points) and 26 s (640 k-points) on 16 vCPUs (AMD EPYC)."]}}